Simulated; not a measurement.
{"series": "Core levels after adsorption of H2S and the thiols, RSH, on bare Co(0001)", "what_changes": "the group R", "about": "These values are gathered from the members' own records, and the series may have further members that aren't given here. A pair of members is compared in the methods that have both. The methods disagree on it if two put it in opposite orders, each by more than any stated margin, and it's otherwise too close to tell if one is within that margin. Signs are counted likewise. A percentage is null where the mean size is within the margin. Agreement between methods doesn't show that they're right.", "quantities": [{"quantity": "S 2p3/2 binding energy from the Fermi level, in eV", "methods_and_checks": ["Plane-wave PAW DFT in VASP 6.6.1, as the difference of total energies with and without a core hole, corrected on a surface for the hole's periodic images. Each functional takes the same structure, which r²SCAN+rVV10 in our DFT code relaxed, mostly from a learned potential's proposal. Each element's binding energies are tied to one measured line, so the functionals' agreement on their size shows little, and it's their changes between members that test them. The runs have a frozen core, and on our test molecules r²SCAN's 2p shifts of Al, Si, P and S were on average 6 to 7% larger than all-electron PySCF's, by up to 0.6 eV, and some metals' were off by as large a share or more. A small shift whose initial- and final-state parts nearly cancel can be off by a larger one. A member with unlike atoms of an element gives the sort that its note names. Unless the quantity names an element, that atom can be of another element from one member to the next, as the one that binds comes first. Outside metals each face has its own zero, its vacuum level, so a change of binding energy between faces includes that of their potentials, and spectra wouldn't show it as it stands. Members can differ in their site and coverage, and their own records have the known errors."], "members": [{"member": "H2S", "note": "2p3/2 of S in H2S, bonded to 2 H, and to 2 Co of the surface", "r²SCAN": 164.02, "RPBE": 163.98, "PBEsol": 163.97}, {"member": "MeSH", "note": "2p3/2 of S in MeSH, bonded to H and C, and to 2 Co of the surface; its sort is unchecked against measurements", "r²SCAN": 163.98, "RPBE": 163.92, "PBEsol": 163.91}, {"member": "EtSH", "note": "2p3/2 of S in EtSH, bonded to H and C, and to 2 Co of the surface; its sort is unchecked against measurements", "r²SCAN": 163.87, "RPBE": 163.82, "PBEsol": 163.81}, {"member": "BuSH", "note": "2p3/2 of S in BuSH, bonded to H and C, and to 2 Co of the surface; its sort is unchecked against measurements", "r²SCAN": 163.83, "RPBE": 163.78, "PBEsol": 163.77}, {"member": "PhSH", "note": "2p3/2 of S in PhSH, bonded to H and C, and to 2 Co of the surface; its sort is unchecked against measurements", "r²SCAN": 164.0, "RPBE": 163.94, "PBEsol": 163.94}], "agreement": {"margin": 0.1, "all methods": {"on_each_member's_sign": {"agree": 5, "disagree": 0}, "on_each_pair's_order": {"agree": 5, "disagree": 0, "too_close_to_tell": 5}}, "RPBE against r²SCAN": {"on_each_member's_sign": {"agree": 5, "disagree": 0}, "on_each_pair's_order": {"agree": 5, "disagree": 0, "too_close_to_tell": 5}, "mean_difference": -0.052, "mean_absolute_difference_as_percent_of_the_mean_size": 0.0, "mean_absolute_difference_in_changes_between_members_as_percent_of_their_mean_size": 9.8}, "PBEsol against r²SCAN": {"on_each_member's_sign": {"agree": 5, "disagree": 0}, "on_each_pair's_order": {"agree": 5, "disagree": 0, "too_close_to_tell": 5}, "mean_difference": -0.06, "mean_absolute_difference_as_percent_of_the_mean_size": 0.0, "mean_absolute_difference_in_changes_between_members_as_percent_of_their_mean_size": 7.8}}}, {"quantity": "shift of the named atom's line from the free molecule's, in eV", "methods_and_checks": ["Plane-wave PAW DFT in VASP 6.6.1, as the difference of total energies with and without a core hole, corrected on a surface for the hole's periodic images. Each functional takes the same structure, which r²SCAN+rVV10 in our DFT code relaxed, mostly from a learned potential's proposal. Each element's binding energies are tied to one measured line, so the functionals' agreement on their size shows little, and it's their changes between members that test them. The runs have a frozen core, and on our test molecules r²SCAN's 2p shifts of Al, Si, P and S were on average 6 to 7% larger than all-electron PySCF's, by up to 0.6 eV, and some metals' were off by as large a share or more. A small shift whose initial- and final-state parts nearly cancel can be off by a larger one. A member with unlike atoms of an element gives the sort that its note names. Unless the quantity names an element, that atom can be of another element from one member to the next, as the one that binds comes first. Outside metals each face has its own zero, its vacuum level, so a change of binding energy between faces includes that of their potentials, and spectra wouldn't show it as it stands. Members can differ in their site and coverage, and their own records have the known errors."], "members": [{"member": "H2S", "note": "2p3/2 of S in H2S, bonded to 2 H, and to 2 Co of the surface; counted from free H2S's S bonded to 2 H", "r²SCAN": -1.17, "RPBE": -1.44, "PBEsol": -1.13}, {"member": "MeSH", "note": "2p3/2 of S in MeSH, bonded to H and C, and to 2 Co of the surface; counted from free MeSH's S bonded to H and C; its sort is unchecked against measurements", "r²SCAN": -0.47, "RPBE": -0.75, "PBEsol": -0.49}, {"member": "EtSH", "note": "2p3/2 of S in EtSH, bonded to H and C, and to 2 Co of the surface; counted from free EtSH's S bonded to H and C; its sort is unchecked against measurements", "r²SCAN": -0.29, "RPBE": -0.56, "PBEsol": -0.3}, {"member": "BuSH", "note": "2p3/2 of S in BuSH, bonded to H and C, and to 2 Co of the surface; counted from free BuSH's S bonded to H and C; its sort is unchecked against measurements", "r²SCAN": -0.2, "RPBE": -0.45, "PBEsol": -0.21}, {"member": "PhSH", "note": "2p3/2 of S in PhSH, bonded to H and C, and to 2 Co of the surface; counted from free PhSH's S bonded to H and C; its sort is unchecked against measurements", "r²SCAN": -0.4, "RPBE": -0.63, "PBEsol": -0.39}], "agreement": {"margin": 0.1, "all methods": {"on_each_member's_sign": {"agree": 5, "disagree": 0}, "on_each_pair's_order": {"agree": 7, "disagree": 0, "too_close_to_tell": 3}}, "RPBE against r²SCAN": {"on_each_member's_sign": {"agree": 5, "disagree": 0}, "on_each_pair's_order": {"agree": 7, "disagree": 0, "too_close_to_tell": 3}, "mean_difference": -0.26, "mean_absolute_difference_as_percent_of_the_mean_size": 51.4, "mean_absolute_difference_in_changes_between_members_as_percent_of_their_mean_size": 5.7}, "PBEsol against r²SCAN": {"on_each_member's_sign": {"agree": 5, "disagree": 0}, "on_each_pair's_order": {"agree": 7, "disagree": 0, "too_close_to_tell": 3}, "mean_difference": 0.002, "mean_absolute_difference_as_percent_of_the_mean_size": 3.6, "mean_absolute_difference_in_changes_between_members_as_percent_of_their_mean_size": 6.6}}}, {"quantity": "shift from the substrate's own line, of a surface atom that the species has changed, in eV", "methods_and_checks": ["Plane-wave PAW DFT in VASP 6.6.1, as the difference of total energies with and without a core hole, corrected on a surface for the hole's periodic images. Each functional takes the same structure, which r²SCAN+rVV10 in our DFT code relaxed, mostly from a learned potential's proposal. Each element's binding energies are tied to one measured line, so the functionals' agreement on their size shows little, and it's their changes between members that test them. The runs have a frozen core, and on our test molecules r²SCAN's 2p shifts of Al, Si, P and S were on average 6 to 7% larger than all-electron PySCF's, by up to 0.6 eV, and some metals' were off by as large a share or more. A small shift whose initial- and final-state parts nearly cancel can be off by a larger one. A member with unlike atoms of an element gives the sort that its note names. Unless the quantity names an element, that atom can be of another element from one member to the next, as the one that binds comes first. Outside metals each face has its own zero, its vacuum level, so a change of binding energy between faces includes that of their potentials, and spectra wouldn't show it as it stands. Members can differ in their site and coverage, and their own records have the known errors."], "members": [{"member": "H2S", "note": "2p3/2 of surface Co bonded to 9 Co, and to S of the species; its own record has a doubt", "r²SCAN": -0.1, "RPBE": -0.12, "PBEsol": -0.14}, {"member": "MeSH", "note": "2p3/2 of surface Co bonded to 9 Co, and to S of the species; its own record has a doubt; its sort is unchecked against measurements", "r²SCAN": -0.08, "RPBE": -0.1, "PBEsol": -0.12}, {"member": "EtSH", "note": "2p3/2 of surface Co bonded to 9 Co, and to S of the species; its own record has a doubt; its sort is unchecked against measurements", "r²SCAN": -0.06, "RPBE": -0.09, "PBEsol": -0.11}, {"member": "BuSH", "note": "2p3/2 of surface Co bonded to 9 Co, and to S of the species; its own record has a doubt; its sort is unchecked against measurements", "r²SCAN": -0.1, "RPBE": -0.13, "PBEsol": -0.14}, {"member": "PhSH", "note": "2p3/2 of surface Co bonded to 9 Co, and to 2 C of the species; its own record has a doubt; its sort is unchecked against measurements", "r²SCAN": -0.04, "RPBE": -0.11, "PBEsol": -0.12}], "agreement": {"margin": 0.1, "all methods": {"on_each_member's_sign": {"agree": 0, "disagree": 0, "too_close_to_tell": 5}, "on_each_pair's_order": {"agree": 0, "disagree": 0, "too_close_to_tell": 10}}, "RPBE against r²SCAN": {"on_each_member's_sign": {"agree": 0, "disagree": 0, "too_close_to_tell": 5}, "on_each_pair's_order": {"agree": 0, "disagree": 0, "too_close_to_tell": 10}, "mean_difference": -0.034, "mean_absolute_difference_as_percent_of_the_mean_size": null, "mean_absolute_difference_in_changes_between_members_as_percent_of_their_mean_size": null}, "PBEsol against r²SCAN": {"on_each_member's_sign": {"agree": 0, "disagree": 0, "too_close_to_tell": 5}, "on_each_pair's_order": {"agree": 0, "disagree": 0, "too_close_to_tell": 10}, "mean_difference": -0.05, "mean_absolute_difference_as_percent_of_the_mean_size": null, "mean_absolute_difference_in_changes_between_members_as_percent_of_their_mean_size": null}}}, {"quantity": "C 1s binding energy from the Fermi level, in eV", "methods_and_checks": ["Plane-wave PAW DFT in VASP 6.6.1, as the difference of total energies with and without a core hole, corrected on a surface for the hole's periodic images. Each functional takes the same structure, which r²SCAN+rVV10 in our DFT code relaxed, mostly from a learned potential's proposal. Each element's binding energies are tied to one measured line, so the functionals' agreement on their size shows little, and it's their changes between members that test them. The runs have a frozen core, and on our test molecules r²SCAN's 2p shifts of Al, Si, P and S were on average 6 to 7% larger than all-electron PySCF's, by up to 0.6 eV, and some metals' were off by as large a share or more. A small shift whose initial- and final-state parts nearly cancel can be off by a larger one. A member with unlike atoms of an element gives the sort that its note names. Unless the quantity names an element, that atom can be of another element from one member to the next, as the one that binds comes first. Outside metals each face has its own zero, its vacuum level, so a change of binding energy between faces includes that of their potentials, and spectra wouldn't show it as it stands. Members can differ in their site and coverage, and their own records have the known errors."], "members": [{"member": "MeSH", "note": "1s of C in MeSH, bonded to 3 H and S; its sort is unchecked against measurements", "r²SCAN": 285.08, "RPBE": 285.01, "PBEsol": 284.97}, {"member": "EtSH", "note": "1s of C in EtSH, bonded to 2 H, C and S; its sort is unchecked against measurements", "r²SCAN": 285.15, "RPBE": 285.09, "PBEsol": 285.09}, {"member": "BuSH", "note": "1s of C in BuSH, bonded to 2 H, C and S; its sort is unchecked against measurements", "r²SCAN": 285.08, "RPBE": 285.01, "PBEsol": 285.01}, {"member": "PhSH", "note": "1s of C in PhSH, bonded to H and 2 C, and to Co of the surface; the mean of 2 at 284.34 and 2 at 284.84 in r²SCAN; its sort is unchecked against measurements", "r²SCAN": 284.59, "RPBE": 284.58, "PBEsol": 284.66}], "agreement": {"margin": 0.1, "all methods": {"on_each_member's_sign": {"agree": 4, "disagree": 0}, "on_each_pair's_order": {"agree": 3, "disagree": 0, "too_close_to_tell": 3}}, "RPBE against r²SCAN": {"on_each_member's_sign": {"agree": 4, "disagree": 0}, "on_each_pair's_order": {"agree": 3, "disagree": 0, "too_close_to_tell": 3}, "mean_difference": -0.0525, "mean_absolute_difference_as_percent_of_the_mean_size": 0.0, "mean_absolute_difference_in_changes_between_members_as_percent_of_their_mean_size": 11.3}, "PBEsol against r²SCAN": {"on_each_member's_sign": {"agree": 4, "disagree": 0}, "on_each_pair's_order": {"agree": 3, "disagree": 0, "too_close_to_tell": 3}, "mean_difference": -0.0425, "mean_absolute_difference_as_percent_of_the_mean_size": 0.0, "mean_absolute_difference_in_changes_between_members_as_percent_of_their_mean_size": 32.7}}}]}